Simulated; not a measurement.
{"formula": "Sm3ONSe2", "space_group": "C2/m", "property": "refractive index and optical absorption", "method": {"name": "r²SCAN by independent particles, moved to HSE06's gap, without excitons, local fields, phonons or spin–orbit coupling", "program": "our DFT code", "known_error": "We have no test with 4f electrons held in the core, and in our tests on 54 other crystals with direct gaps over 1.2 eV, it missed the refractive index measured below the gap by 3% on average."}, "notes": ["The 4f electrons of Sm are held in the core, so every transition from or to them is missing, and the real crystal can absorb light below these onsets.", "The onsets share the error of HSE06's gap. In our tests on six semiconductors with 4f electrons in the core, HSE06's gap was narrower than the measured one, mostly an edge of absorption, by 0.35 eV on average and by up to 0.6.", "Coordinates of k are in the reciprocal axes of the conventional cell.", "The remaining notes are on the crystal's structure and ground state.", "Sm is calculated as trivalent, with its 4f electrons held in the core, so their moment and levels are left out. Its PAW file is pslibrary's, regenerated with an added f projector that was set by agreement with VASP.", "Sm's empty 4f level may really lie below the conduction band, and narrow the gap.", "The gap in r²SCAN is usually too narrow, unless a real 4f level lies inside it."], "structure": {"cell": {"a": 15.813, "b": 3.998, "c": 9.922, "beta": 97.81}, "sites": [["Sm", "4i", 0.046, 0, 0.261], ["Sm", "4i", 0.1962, 0, 0.6744], ["Sm", "4i", 0.3913, 0, 0.0537], ["O", "4i", 0.4639, 0, 0.8609], ["N", "4i", 0.0968, 0, 0.8118], ["Se", "4i", 0.2129, 0, 0.1503], ["Se", "4i", 0.3711, 0, 0.5269]], "relaxed_in": "r²SCAN", "starting_structure": "a calculated one from the Open Quantum Materials Database"}, "values": {"refractive_index_at_long_wavelengths": 2.45, "electronic_permittivity": 6.02, "refractive_index_at_589_nm": 2.61, "refractive_index_at_589_nm_by_polarisation": {"at 37° from c": 2.56, "at 45° from a": 2.62, "along b": 2.64}, "birefringence_at_long_wavelengths": 0.057, "birefringence_at_589_nm": 0.082, "abbe_number": 12, "onset_of_direct_absorption_at_1_per_μm_eV": 3.14, "onset_above_band_gap_eV": 0.28, "onset_of_direct_absorption_at_10_per_μm_eV": 3.32, "direct_absorption_at_589_nm_per_μm": 0, "efficiency_of_an_ideal_solar_cell_0.5_μm_thick_by_direct_absorption_percent": 3.7}, "ground_state": {"method": "r²SCAN", "program": "our DFT code", "energy_above_hull_meV_per_atom": 2, "magnetic_order_without_4f_moments": "none"}, "notes_on_the_results": {"notes": ["Every transition is moved up by 0.46 eV, which makes the least direct gap 2.85 eV, as in HSE06. That is also its band gap.", "The transition across r²SCAN's least direct gap, at the zone-boundary point k = (1, 0, 0), is forbidden or nearly so: its Kane energy 2|p|²/m is under 0.01 eV. The first transition at that point whose mean Kane energy is 1 eV or more lies 0.44 eV higher.", "Some polarisation reaches 1 per μm at 3.05 eV, and at 3.28 eV all of them do, a spread of 0.24 eV. The first polarisation lies at 21° from c and the last at 5° from a, 82° apart.", "Up to 10 eV, the mean ε₂, smoothed by 0.1 eV, has a peak of 8.2 at 6.5 eV.", "Sunlight (AM1.5G) offers 2.7 mA/cm² above the band gap of 2.85 eV, of which a film 500 nm thick on a mirror, with no reflection at its front, absorbs 1.6. With only the radiative loss of a perfect absorber with that gap, a film's efficiency would be 3.7%."]}, "run_times": {"this_property": ["Our DFT code, HSE06 single point with band energies (14 atoms, 36 k-points, bands at 4 k-points): 5.7 min on 16 vCPUs (Intel Xeon).", "Our DFT code, r²SCAN single point with independent-particle optics (14 atoms, 60 k-points, 165 bands, k·p interpolation between the k-points): 3.9 min on 4 vCPUs (Intel Xeon).", "Our DFT code, r²SCAN single point with independent-particle optics (14 atoms, 60 k-points, 1 k-point for the optics, 54 empty bands): 61 s on 4 vCPUs (Intel Xeon).", "Together these used 1.8 vCPU-hours."]}}